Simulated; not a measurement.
{"formula": "C11H17Br2N3Zn", "space_group": "P-1", "property": "Bader charges", "method": {"name": "r²SCAN+rVV10, with Bader's analysis of the density", "program": "our DFT code", "known_error": "In our tests on over 100 crystals, our DFT code's and VASP's mean charges of an element differed by 0.01 e in the median, and by about 0.3 e at most, in perchlorates, where our DFT code's match a calculation with all the electrons."}, "notes": ["Sites are numbered by element in the order of the structure's list, and are given only where an element's atoms differ by 0.05 e or more.", "A Bader charge is not an oxidation state: in a salt it's usually smaller, and in an alloy it also counts how the atoms share the space.", "Our own script averages the atoms' charges, and gives any maximum of the density on a bond between two like atoms of a non-metal or metalloid to those atoms.", "The remaining notes are on the crystal's structure and ground state.", "In a crystal of molecules, the gap in r²SCAN+rVV10 was typically 35 to 45% narrower than by G₀W₀ in our tests."], "values": {"mean_charges_e": {"N": -1.24, "H": 0.06, "Zn": 1.15, "C": 0.27, "Br": -0.66}, "charges_of_unlike_sites_e": {"N1": -1.3, "N2": -1.34, "N3": -1.09, "H1": 0.02, "H2": 0.08, "H3": 0.04, "H4": 0.04, "H5": 0.05, "H6": 0.12, "H7": 0.11, "H8": 0.05, "H9": 0.06, "H10": 0.01, "H11": 0.12, "H12": 0.11, "H13": 0.03, "H14": 0.0, "H15": 0.0, "H16": 0.07, "H17": 0.03, "C1": -0.03, "C2": 0.71, "C3": 0.53, "C4": 0.56, "C5": 0.35, "C6": 0.0, "C7": -0.03, "C8": -0.01, "C9": 0.28, "C10": 0.31, "C11": 0.28}, "mean_basin_volumes_Å3": {"N": 11.9, "H": 6.4, "Zn": 11.6, "C": 9.3, "Br": 39.3}}, "structure": {"cell": {"a": 7.49, "b": 8.925, "c": 11.738, "alpha": 98.19, "beta": 103.92, "gamma": 112.09}, "sites": [["N", "2i", 0.0638, 0.2141, 0.2663], ["N", "2i", 0.0711, 0.9341, 0.3135], ["N", "2i", 0.354, 0.2714, 0.1163], ["H", "2i", 0.0547, 0.6077, 0.7375], ["H", "2i", 0.027, 0.4053, 0.5779], ["H", "2i", 0.0097, 0.3318, 0.0625], ["H", "2i", 0.0686, 0.142, 0.9774], ["H", "2i", 0.1345, 0.5439, 0.1424], ["H", "2i", 0.1944, 0.8367, 0.6809], ["H", "2i", 0.2159, 0.7803, 0.3332], ["H", "2i", 0.2093, 0.4689, 0.3378], ["H", "2i", 0.254, 0.0651, 0.9685], ["H", "2i", 0.2743, 0.254, 0.9274], ["H", "2i", 0.3178, 0.3454, 0.5546], ["H", "2i", 0.3491, 0.0957, 0.6157], ["H", "2i", 0.3396, 0.616, 0.7781], ["H", "2i", 0.3884, 0.5022, 0.0794], ["H", "2i", 0.3826, 0.6118, 0.9336], ["H", "2i", 0.4123, 0.8017, 0.8927], ["H", "2i", 0.4496, 0.5045, 0.2344], ["Zn", "2i", 0.2801, 0.119, 0.2468], ["C", "2i", 0.0486, 0.3011, 0.6058], ["C", "2i", 0.0793, 0.8756, 0.6982], ["C", "2i", 0.0828, 0.0311, 0.6715], ["C", "2i", 0.0882, 0.8021, 0.3458], ["C", "2i", 0.0829, 0.3798, 0.2575], ["C", "2i", 0.1312, 0.4206, 0.1442], ["C", "2i", 0.2095, 0.2672, 0.5923], ["C", "2i", 0.2275, 0.1289, 0.6257], ["C", "2i", 0.2294, 0.1772, 0.9898], ["C", "2i", 0.3388, 0.4326, 0.1447], ["C", "2i", 0.4314, 0.6871, 0.8713], ["Br", "2i", 0.3534, 0.8959, 0.1439], ["Br", "2i", 0.4313, 0.7145, 0.5709]], "relaxed_in": "r²SCAN+rVV10", "starting_structure": "a measured one from the Crystallography Open Database"}, "ground_state": {"method": "r²SCAN+rVV10", "program": "our DFT code", "energy_above_hull_meV_per_atom": 161, "magnetic_order": "none"}, "notes_on_the_results": {"notes": ["The remaining notes are on the crystal's structure and ground state.", "Its volume ends 6% smaller than in the measured structure from which it began. The calculation leaves out thermal and zero-point expansion."]}, "run_times": {"this_property": ["Our DFT code, r²SCAN+rVV10 single point with Bader charges (68 atoms, 60 k-points): 29 s on 16 vCPUs (AMD EPYC)."]}}